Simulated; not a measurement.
{"formula": "Sr3Ni2Sb4", "space_group": "C2/m", "property": "electric field gradients and quadrupole couplings", "method": {"name": "r²SCAN+rVV10", "program": "our DFT code", "known_error": "In our tests on 74 crystals, 83 quadrupole couplings of various elements lay typically 10% from the measured ones, and within 25% four times in five, though small ones can be far off."}, "notes": ["The gradients are for atoms at rest. Vzz is the tensor's principal value of largest size. A coupling is the size of eQVzz/h, for the isotope's tabulated quadrupole moment Q (Stone, IAEA, INDC(NDS)-0833, 2021). A site's number counts its element's sites in the structure's order.", "Spin–orbit coupling is left out, which can move the gradients at and beside Sb. In our tests it moved some heavy elements' by next to nothing, and Bi's in Bi₂Se₃ by over half.", "The gradient at Ni is less sure than the known error says. In our repeats of gradients over 0.3 × 10²¹ V/m² that passed our other checks, our DFT code's and VASP's sizes differed by over a quarter at 17 of 48 sites of Ni and 12 of 44 of Ir, against 4% of all others."], "caution": "Some of these results are doubtful; see the notes after them.", "values": {"sites": {"Sr1": {"Vzz_1e21_V_per_m2": -4.09, "asymmetry": 0.99, "isotope": "87Sr", "quadrupole_coupling_size_MHz": 30.1, "highest_NQR_line_MHz": 4.6}, "Sr2": {"Vzz_1e21_V_per_m2": -2.07, "asymmetry": 0.2, "isotope": "87Sr", "quadrupole_coupling_size_MHz": 15.3, "highest_NQR_line_MHz": 2.54}, "Ni": {"Vzz_1e21_V_per_m2": 3.9, "asymmetry": 0.56, "isotope": "61Ni", "quadrupole_coupling_size_MHz": 15.3, "highest_NQR_line_MHz": 8.03}, "Sb1": {"Vzz_1e21_V_per_m2": 33.3, "asymmetry": 0.02, "Vzz_axis": "at 69° to its shortest bond (to Ni)", "isotope": "121Sb", "quadrupole_coupling_size_MHz": 437, "highest_NQR_line_MHz": 131}, "Sb2": {"Vzz_1e21_V_per_m2": -32.6, "asymmetry": 0.84, "Vzz_axis": "at 72° to its shortest bond (to Ni)", "isotope": "121Sb", "quadrupole_coupling_size_MHz": 428, "highest_NQR_line_MHz": 116}}}, "structure": {"cell": {"a": 12.176, "b": 4.536, "c": 8.961, "beta": 97.9}, "sites": [["Sr", "2a", 0, 0, 0], ["Sr", "4i", 0.348, 0, 0.3447], ["Ni", "4i", 0.4024, 0, 0.7197], ["Sb", "4i", 0.073, 0, 0.3752], ["Sb", "4i", 0.2801, 0, 0.9096]], "relaxed_in": "r²SCAN+rVV10", "starting_structure": "a calculated one from the Alexandria database"}, "ground_state": {"method": "r²SCAN+rVV10", "program": "our DFT code", "energy_above_hull_meV_per_atom": 90, "magnetic_order": "none"}, "notes_on_the_results": {"notes": ["By Löwdin's projections, Sb1's p orbital along the axis of Vzz holds 1.04 electrons, and the two across it 1.37 each on average; Sb2's p orbital along the axis of Vzz holds 1.44 electrons, and the two across it 1.06 each on average. These counts move charge from anions to cations, so they compare only between sites with like neighbours, and to about 0.03 electron. In our tests such counts followed large changes of a gradient, but not always those of about 10%.", "At Sr1, Sr2 and Ni, a coarser mesh of k-points may change the gradient by up to a quarter, or by 0.04 × 10²¹ V/m² where it is small.", "Where the asymmetry is near 1, Vzz's sign and axis say little."]}, "run_times": {"this_property": ["Our DFT code, r²SCAN+rVV10 single point with electric field gradients, 2 runs (9 atoms): 44 s (784 k-points) and 69 s (1,620 k-points) on 16 vCPUs (Intel Xeon).", "Our DFT code, r²SCAN+rVV10 single point (9 atoms, 384 k-points): 19 s on 16 vCPUs (AMD EPYC).", "Together these used 35 vCPU-minutes."]}}